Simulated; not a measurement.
{"formula": "V2Te3", "space_group": "R-3c", "property": "relaxed structure and formation energy", "method": {"name": "r²SCAN", "program": "dft", "known_error": "On magnetic metals in our tests, it missed measured formation enthalpies by 0.08 eV per atom and volumes by 2% on average. Its competing phases and elements may have used any of our builds. Put on one zero, their energies agreed within 0.13 meV per atom in nine of ten, but about one magnetic run in fifty ended in another state."}, "notes": ["A learned potential took the relaxation's first steps, and DFT finished it. No distortion of lower symmetry was looked for, except any that an order of spins or orbitals brings, so the crystal may be unstable against one.", "The values with spin–orbit coupling rest on a further run, with no atom moved and the spins started along c. All the others leave it out.", "The hull is built from a list of measured and predicted phases of these elements, in the same method. Most of those were relaxed by a learned potential and then loosely by DFT, which in a few left the potential's cell as it was.", "In our tests the cohesive energies of 22 transition metals missed by 0.4 eV per atom on average, and a compound carries its elements' errors in proportion.", "The states at the Fermi level are averaged over about 0.1 eV.", "The formation energy is relative to bcc V and trigonal Te.", "r²SCAN can give a metal moments that are too large, or that the real one lacks, and can choose the wrong order.", "r²SCAN's large moments on V made several metals' volumes over 5% too large in our tests."], "structure": {"cell": {"a": 6.935, "c": 18.14}, "sites": [["V", "12c", 0, 0, 0.1656], ["Te", "18e", 0.3316, 0, 0.25]], "relaxed_in": "r²SCAN", "before_relaxation": {"source": "a calculated one, made by putting other elements into a structure from the Materials Project or the Crystallography Open Database and relaxing it with the learned potential PET-OMat", "space_group": "R-3c", "cell": {"a": 6.866, "c": 18.187}, "sites": [["V", "12c", 0, 0, 0.1656], ["Te", "18e", 0.3328, 0, 0.25]]}}, "values": {"formation_energy_eV_per_atom": -0.552, "energy_above_hull_meV_per_atom": 27, "cohesive_energy_eV_per_atom": 3.78, "band_gap_eV": 0.0, "states_at_fermi_level_per_eV_per_atom": 0.74, "unenhanced_sommerfeld_coefficient_mJ_per_K2_per_mol_of_atoms": 1.76, "density_g_per_cm3": 6.39, "volume_Å3_per_atom": 25.19, "magnetic_order": "ferromagnetic", "kind_of_order_is_decided_in_this_method": true, "net_moment_μB_per_formula_unit": 4.05, "formation_energy_with_spin_orbit_eV_per_atom": -0.549, "band_gap_with_spin_orbit_eV": 0.0, "states_at_fermi_level_with_spin_orbit_per_eV_per_atom": 0.71, "dimensions_of_bonding": 3, "is_polar": false, "nearest_neighbours_Å": {"V–Te": 2.76}, "neighbours": {"V": "6 Te at 2.76 Å and 1 V at 3.06 Å [VTe₆ octahedron, angles 87 to 93°]", "Te": "4 V at 2.76 Å"}, "lowest_mixture_of_other_formulas": [{"formula": "V3Te4", "space_group": "C2/m", "share_of_atoms": 0.7, "formation_energy_eV_per_atom": -0.595, "structure_is_from": "the Materials Project"}, {"formula": "VTe2", "space_group": "Pa-3", "share_of_atoms": 0.3, "formation_energy_eV_per_atom": -0.54, "structure_is_by_analogy": true}], "energy_above_that_mixture_meV_per_atom": 27, "lower_form_from_the_search_of_magnetic_orders": {"space_group": "C2/c", "cell": {"a": 12.171, "b": 6.748, "c": 7.383, "beta": 124.08}, "sites": [["V", "8f", 0.0802, 0.2349, 0.0084], ["Te", "4e", 0, 0.4228, 0.25], ["Te", "8f", 0.1721, 0.0863, 0.7706]]}}, "notes_on_the_results": {"notes": ["Through its 6 Te, V shares a face with 1 V, edges with 3 V, and corners with 9 V (V–Te–V 130 to 131°).", "The search of magnetic orders also led to another form, with space group C2/c and 25.11 Å³ per atom, which is 7 meV per atom lower. That form is ferromagnetic, with moments of up to 2.11 μB within atomic spheres.", "Neighbours in that form: V has 6 Te at 2.70 to 2.80 Å and 1 V at 3.17 Å [VTe₆ octahedron, angles 81 to 95°]. Te1 has 4 V (2 at 2.77 and 2 at 2.80 Å). Te2 has 4 V (1 at 2.70, 2 at 2.75 and 1 at 2.77 Å).", "The other values and the later notes are of the crystal, and not of that form.", "Another structure of this formula, one built by analogy in space group P-1, lies 23 meV per atom below the crystal. That structure has a formation energy of −0.575 eV per atom and 25.3 Å³ per atom, and is listed with 20 atoms in its primitive cell. On its own mesh of k-points, that structure's gap is zero in r²SCAN (a full calculation may find another magnetic order, and a gap that differs by about 1 eV)."]}, "run_times": {"relaxation_and_ground_state": ["r²SCAN single point (10 atoms, 50 k-points, spin-polarised): 11 s on 4 vCPUs (Intel Xeon 6975P-C).", "r²SCAN single point (10 atoms, 7×7×7 k-mesh, spin-polarised): 12 s on 16 vCPUs (Intel Xeon).", "r²SCAN relaxation (10 atoms, 196 k-points, spin-polarised, 5 steps): 32 s on 4 vCPUs (Intel Xeon 6975P-C).", "r²SCAN single point, 6 runs: from 13 s (10 atoms, 6×6×6 k-mesh, light settings) to 29 s (10 atoms, 6×6×6 k-mesh, spin-polarised, light settings) on 4 vCPUs (AMD EPYC), summing to 2.1 min.", "r²SCAN single point, 11 runs (spin-polarised): from 9 s (10 atoms, 6×6×6 k-mesh, light settings) to 1.7 min (40 atoms, 96 k-points) on 16 vCPUs (AMD EPYC), summing to 6.5 min.", "r²SCAN relaxation, 4 runs (spin-polarised): from 19 s (10 atoms, 162 k-points, 5 steps) to 2.6 min (40 atoms, 40 k-points, 11 steps) on 16 vCPUs (AMD EPYC), summing to 4.9 min.", "r²SCAN single point with band energies (10 atoms, 7×7×7 k-mesh, bands at 111 k-points, spin-polarised): 21 s on 16 vCPUs (AMD EPYC).", "r²SCAN single point with density of states (10 atoms, 108 k-points, 864-point k-mesh for the density of states, spin-polarised): 16 s on 16 vCPUs (AMD EPYC).", "r²SCAN+SOC single point with density of states (10 atoms, 108 k-points, 864-point k-mesh for the density of states): 41 s on 16 vCPUs (AMD EPYC).", "Together these used 3.6 vCPU-hours."]}}